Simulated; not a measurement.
{"formula": "Li2CdSiO4", "space_group": "Pnma", "property": "lattice thermal conductivity", "of": {"temperature_K": 300}, "method": {"name": "the phonons' Boltzmann equation with three-phonon, four-phonon and isotope scattering, and wave-like tunnelling between branches, on forces from r²SCAN", "program": "The DFT code, phono3py 4.13 and FourPhonon 1.3, with our own scripts for the force constants", "known_error": "In our test of r²SCAN near 300 K on 44 crystals that are bonded in three dimensions, it lay typically 13% above single crystals' measured values and 50% above polycrystals', and one in ten was off by a factor of 2."}, "notes": ["The crystal is taken as perfectly ordered, and any mixing of its elements on one kind of site, as in a solid solution, would usually lower the conductivity, and greatly if their masses differ widely.", "The conductivity is a mean over directions, for the perfect lattice as it is at 0 K, whether or not that survives to this temperature.", "The force constants were fitted to the forces in 46 randomly displaced supercells, with Born charges found by perturbation theory with r²SCAN.", "The strongest bonds set the cubic forces' share, which says little of a loosely held atom.", "The carriers' medians are weighted by the heat that each mode carries, and that of the free path needn't be the product of the other two. These medians follow whichever modes still carry the heat, so more scattering can raise them.", "The carriers' speed along a direction is only its part that way, and the figures that name no direction are of the mean.", "Branches are counted from the lowest at each wavevector.", "The phonons' mesh has 147 wavevectors, and a listed mode's share of the heat is that of all its equivalent wavevectors together. The modes nearest Γ also stand for the longer waves that the mesh misses, so their shares, and those of the lowest frequencies, depend on the mesh.", "Tunnelling between branches is in the conductivity, and is left out of the shares of the heat and of the medians.", "An element's sites are numbered in the order in which the structure lists them.", "Wavevectors q are in the reciprocal axes of the conventional cell.", "The remaining notes are on the crystal's structure and ground state.", "The gap in r²SCAN is typically 20 to 30% too narrow, by our tests."], "values": {"conductivity_W_per_m_K": 6.2, "conductivity_by_axis_W_per_m_K": {"a": 4.2, "b": 8.3, "c": 6.2}, "isotopically_pure_conductivity_W_per_m_K": 6.3, "conductivity_in_100_nm_grains_W_per_m_K": 3.7, "conductivity_by_axis_within_one_100_nm_grain_W_per_m_K": {"a": 2.3, "b": 5.4, "c": 3.3}, "frequency_below_which_heat_is_carried_in_100_nm_grains_cm-1": {"50%": 73, "90%": 222}, "percent_of_heat_by_the_lowest_three_branches_in_100_nm_grains": 45, "lattice_thermal_diffusivity_mm2_per_s": 2.4, "isochoric_heat_capacity_MJ_per_m3_K": 2.61, "heat_carriers": {"median_free_path_nm": 60, "median_speed_km_per_s": 2.7, "median_lifetime_ps": 25, "percent_of_heat_capacity_that_carries_half_the_heat": 0.55}, "heat_carriers_along_the_best_direction": {"median_speed_km_per_s": 2.2, "median_lifetime_ps": 16, "percent_of_heat_capacity_that_carries_half_the_heat": 0.59}, "heat_carriers_along_the_worst_direction": {"median_speed_km_per_s": 1.9, "median_lifetime_ps": 35, "percent_of_heat_capacity_that_carries_half_the_heat": 0.12}, "frequency_below_which_heat_is_carried_cm-1": {"50%": 51, "90%": 170}, "percent_of_heat_by_frequency_cm-1": {"0 to 25": 7, "25 to 50": 42, "50 to 75": 20, "75 to 100": 9, "100 to 125": 8, "125 to 150": 2, "150 to 175": 2, "175 to 200": 2, "200 to 225": 2, "225 to 250": 2, "over 250": 4}, "percent_of_heat_by_branch": {"1": 26, "2": 27, "3": 12, "4": 3, "5": 4, "6": 1, "7 to 96": 28}, "modes_that_carry_the_most_heat": [{"branch": 2, "at": "q = (1/3, 0, 0)", "equivalent_wavevectors": 2, "frequency_cm-1": 33, "speed_km_per_s": 2.9, "lifetime_ps": 84, "percent_of_heat": 4.5}, {"branch": 3, "at": "q = (0, 0, 1/7)", "equivalent_wavevectors": 2, "frequency_cm-1": 55, "speed_km_per_s": 5.1, "lifetime_ps": 32, "percent_of_heat": 4.4}, {"branch": 1, "at": "q = (0, 1/7, 0)", "equivalent_wavevectors": 2, "frequency_cm-1": 24, "speed_km_per_s": 3.3, "lifetime_ps": 110, "percent_of_heat": 4.3}, {"branch": 2, "at": "q = (0, 1/7, 1/7)", "equivalent_wavevectors": 4, "frequency_cm-1": 39, "speed_km_per_s": 3.1, "lifetime_ps": 50, "percent_of_heat": 4.1}, {"branch": 3, "at": "q = (0, 1/7, 0)", "equivalent_wavevectors": 2, "frequency_cm-1": 50, "speed_km_per_s": 6.1, "lifetime_ps": 29, "percent_of_heat": 4.0}, {"branch": 1, "at": "q = (0, 0, 1/7)", "equivalent_wavevectors": 2, "frequency_cm-1": 27, "speed_km_per_s": 2.8, "lifetime_ps": 100, "percent_of_heat": 4.0}, {"branch": 1, "at": "q = (1/3, 0, 0)", "equivalent_wavevectors": 2, "frequency_cm-1": 31, "speed_km_per_s": 2.7, "lifetime_ps": 84, "percent_of_heat": 3.9}, {"branch": 1, "at": "q = (0, 1/7, 1/7)", "equivalent_wavevectors": 4, "frequency_cm-1": 36, "speed_km_per_s": 2.8, "lifetime_ps": 57, "percent_of_heat": 3.7}], "heat_capacity_weighted_anharmonic_linewidth_percent_of_frequency": 1.8, "cubic_forces_at_classical_thermal_displacements_percent_of_harmonic": 17, "four_phonon_percent_of_heat_carrying_phonons_scattering": 9, "tunnelling_percent_of_conductivity": 6}, "structure": {"cell": {"a": 10.64, "b": 6.498, "c": 5.102}, "sites": [["Li", "8d", 0.0881, 0.0001, 0.1718], ["Cd", "4c", 0.1607, 0.25, 0.6719], ["Si", "4c", 0.3423, 0.25, 0.1659], ["O", "4c", 0.1913, 0.25, 0.2403], ["O", "4c", 0.3553, 0.25, 0.8462], ["O", "8d", 0.0895, 0.5472, 0.7909]], "relaxed_in": "r²SCAN", "starting_structure": "a calculated one from the Materials Project"}, "ground_state": {"method": "r²SCAN", "program": "dft", "energy_above_hull_meV_per_atom": 0, "magnetic_order": "none"}, "notes_on_the_results": {"notes": ["The conductivity would be 10% higher without four-phonon scattering, and unchanged in the relaxation-time approximation.", "Our own correction for the longest sound waves, which phono3py's mesh samples poorly, gives 18% of the conductivity.", "The grains' walls are taken to scatter every phonon. The conductivity in grains includes 0.36 W/(m K) of tunnelling, which was calculated again with the walls' scattering added to the modes' widths. The values by axis within one grain include tunnelling.", "Tunnelling isn't calculated again for the mean values without four-phonon scattering and with one isotope of each element, but is held at 0.36 W/(m K).", "By the fitted force constants, the lowest optical mode at Γ is 68 cm⁻¹, moving the atoms mostly along b, with 71% of its kinetic energy on Cd and 19% on O (14% on O3); and the lowest mode of the waves that double the cell, at q = (1/2, 0, 0), is 43 cm⁻¹, moving the atoms mostly along c, with 62% of its kinetic energy on Cd, 23% on O (11% on O3) and 10% on Si. A mode can be low because its atoms are heavy, so these shares needn't show which atom is held most loosely.", "A separate calculation of its harmonic spectrum, by frozen waves, found no imaginary mode at its own wavevectors."]}, "run_times": {"this_property": ["Drawing of randomly displaced supercells: 3 s on 4 vCPUs (AMD EPYC).", "r²SCAN single point, 44 runs: from 5 s (96 atoms, 3 k-points) to 46 s (160 atoms, 4 k-points) on 16 vCPUs, summing to 11 min.", "r²SCAN single point, 6 runs: from 26 s to 28 s (both of those: 96 atoms, 2 k-points) on 4 vCPUs (Intel Xeon), summing to 2.7 min.", "r²SCAN DFPT permittivity and Born charges with their ground state (32 atoms, 36 k-points, further k-points of its own for the field's response): 17 s on 16 vCPUs (AMD EPYC).", "phono3py and FourPhonon, phonon Boltzmann transport with three-phonon scattering and randomly sampled four-phonon processes, after a fit of force constants to given forces (32 atoms, 147 three-phonon q-points): 5.4 min on 16 vCPUs (AMD EPYC).", "Together these used 4.5 vCPU-hours."]}}